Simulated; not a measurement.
{"formula": "BaSi2", "space_group": "Pnma", "property": "point defect", "of": {"defect": "N on Si's site", "site": ["Si", "4c", 0.1981, 0.25, 0.4668]}, "method": {"name": "r²SCAN supercell at one k-point, searched from several starting structures in PBEsol, corrected for its size, and set against HSE06's band edges", "program": "VASP 6.6.1, with our DFT code for the band edges and the permittivity, and pydefect 0.10.1 for the correction", "known_error": "Twenty donors' levels were 0.15 eV from measured ones on average, but the seven deeper than 0.1 eV were 0.4 off and the worst 1.4; formation energies were 0.5 eV off for Schottky and Frenkel pairs, nearly all in halides, and a like calculation of neutral oxygen vacancies was 0.8 eV off."}, "notes": ["N₂ is taken as no richer than at 1000 K and 1 bar, and all else is at 0 K.", "Only the nearest neighbours are listed, so longer bonds may be left out."], "caution": "The crystal's structure or ground state is in some doubt; see the notes after the results.", "values": {"host_band_gap_eV": 1.28, "stable_charges": [1, -1], "further_charges_may_be_stable": true, "transition_levels": [{"charges": "+1/-1", "above_valence_band_eV": 1.12, "below_conduction_band_eV": 0.16}], "formation_energy_with_fermi_level_at_valence_band_top_eV": {"+1": 1.53, "0": 2.67, "-1": 3.77}, "formation_energy_with_fermi_level_in_mid_gap_eV": 2.17, "growth_for_these_energies": {"favours_the_defect": "most", "chemical_potentials_from_elements_at_0_K_eV": {"N": -2.2, "Si": -0.26}, "in_equilibrium_with": ["solid Ba₃Si₄ from the Materials Project", "solid Ba₂Si₅N₈ from the Materials Project"]}, "capture_of_a_carrier": {"charge_before": -1, "captures": "hole", "zero_phonon_line_eV": 1.1, "relaxation_energy_eV": 0.48, "mean_phonon_energy_meV": null, "huang_rhys_factor": null, "classical_barrier_to_nonradiative_capture_eV": null, "emission_peak_if_radiative_eV": 0.61, "emission_width_at_300_K_eV": 0.38}}, "structure": {"cell": {"a": 9.019, "b": 6.762, "c": 11.604}, "sites": [["Ba", "4c", 0.0142, 0.25, 0.1922], ["Ba", "4c", 0.3418, 0.25, 0.9047], ["Si", "4c", 0.1981, 0.25, 0.4668], ["Si", "4c", 0.4141, 0.25, 0.5897], ["Si", "8d", 0.1948, 0.0733, 0.6446]], "relaxed_in": "r²SCAN", "starting_structure": "a measured one from the Crystallography Open Database"}, "ground_state": {"method": "r²SCAN", "program": "our DFT code", "energy_above_hull_meV_per_atom": 0, "magnetic_order": "none"}, "notes_on_the_results": {"notes": ["Charges from +1 to −1 were calculated, in a supercell of 48 atoms whose images lie 11.3 Å apart. There, at one mean-value k-point, away from Γ, VASP relaxed 14 defect structures with PBEsol, and then, with r²SCAN, the best at each charge that the defect held. A relaxation stops, often at its first step in the second functional, once it is predicted to gain under 4 meV more in the first or 8 meV in the second, and that gain is counted. One that runs out of steps may have up to 50 meV left. The size correction (after Kumagai and Oba) uses a static permittivity of 16.7 to 17.9 by axis. Of three sites it is on the one that is lowest at a charge of +1, by 0.02 and 0.14 eV in PBEsol. Its other charges were started only there, and on another site its levels may differ.", "Aligned by the mean electrostatic potential, HSE06's valence-band top lies 0.19 eV below r²SCAN's, and its conduction-band bottom 0.08 eV above r²SCAN's, whose gap is 1.01 eV with the supercell's settings. Unless it is said below, a deep level stays put while those edges move, so its depth changes by that edge's shift.", "The level (+1/−1) takes more than one electron at once, but there the charge 0 lies 0.02 eV higher, so near that a negative U isn't shown.", "At a charge of +1, it has 3 Si at 1.87 to 1.91 Å, where Si had 3 Si at 2.38 to 2.42 Å, and lies 1.2 Å off the site, and one Si atom has moved 1.2 Å towards the defect's site. At a charge of −1, it has 2 Si at 1.82 to 1.85 Å, where Si had 3 Si at 2.38 to 2.42 Å (of which 1 Si is now 3.09 Å away), and lies 1.8 Å off the site.", "At a charge of −1 the defect can capture a hole from the valence-band top, which frees 1.10 eV. The atoms then rearrange, by 15.0 amu^½ Å in mass-weighted distance, and give 0.48 eV to phonons, so the emission peaks at 0.61 eV. Of that relaxation, 0.07 eV is the correction for the cell's size, mostly for the ions' polarisation beyond it. The motion and its forces are only those within the cell. An atom moves by 1.5 Å or more, so that distance is too long if a like site lies nearer. By the forces that set off that motion, the phonons' mean energy is 15 meV, and so the Huang–Rhys factor is 32. That makes the band 0.20 eV wide at half its height in the cold, and 0.38 eV at 300 K. The two states' parabolas cross 0.19 eV up, which is the classical barrier to capture without light. Any error in HSE06's gap passes into these energies. This capture is at the level (0/−1), 1.10 eV above the valence-band top and 0.19 eV below the conduction-band bottom. That isn't among the levels above, since the state at a charge of 0 misses being stable by 0.02 eV where it comes nearest. In that state, with one unpaired electron, it has 3 Si at 1.88 to 1.91 Å, where Si had 3 Si at 2.38 to 2.42 Å, and lies 1.7 Å off the site, and one Si atom has moved 2.0 Å towards the defect's site. One pair of parabolas doesn't describe so long a move, so the phonons' energy, the Huang–Rhys factor and the barrier can't be trusted. In our tests in GaN, this method's emission peaks were 0.15 to 0.9 eV too low.", "The remaining notes are on the crystal's structure and ground state.", "The crystal's relaxation moved far from the starting structure.", "At its size, the gap in r²SCAN is typically 20 to 40% too narrow, by our tests, and can be under half the real one."]}, "run_times": {"this_property": ["Our DFT code, r²SCAN single point (24 atoms, 18 k-points): 18 s on 4 vCPUs (AMD EPYC).", "Our DFT code, HSE06 single point with band energies (24 atoms, 18 k-points, bands at 2 k-points): 2.4 min on 32 vCPUs (AMD EPYC).", "Our DFT code, r²SCAN single point with band energies (24 atoms, 32 k-points, bands at 4 k-points): 31 s on 4 vCPUs (AMD EPYC).", "Our DFT code, r²SCAN DFPT Γ-point phonons, permittivity and Born charges with their ground state (24 atoms, 36 k-points, further k-points of its own for the field's response): 2.4 min on 16 vCPUs (AMD EPYC).", "pydefect, finite-size charge corrections, 14 runs: 2 to 3 s each on 4 vCPUs (AMD EPYC), summing to 36 s.", "Its runs, timed or not, include those on the perfect crystal, and any on an element, but not those behind its hull of competing phases."]}}